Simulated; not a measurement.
{"formula": "Ni8SiB2", "space_group": "C2/m", "property": "relaxed structure and formation energy", "method": {"name": "r²SCAN", "program": "dft", "known_error": "On alloys and other crystals with few anions or none in our tests, it missed measured formation enthalpies by 0.05 eV per atom and volumes by 1.5% on average. Its competing phases and elements may have used any of our builds. Put on one zero, their energies agreed within 0.13 meV per atom in nine of ten, but about one magnetic run in fifty ended in another state."}, "notes": ["A learned potential took the relaxation's first steps, and DFT finished it. No distortion of lower symmetry was looked for, except any that an order of spins or orbitals brings, so the crystal may be unstable against one.", "The hull is built from a list of measured and predicted phases of these elements, in the same method. Most of those were relaxed by a learned potential and then loosely by DFT, which in a few left the potential's cell as it was.", "In our tests the cohesive energies of 22 transition metals missed by 0.4 eV per atom on average, and a compound carries its elements' errors in proportion.", "The states at the Fermi level are averaged over about 0.1 eV.", "A label such as Ni1 counts that element's sites, in the structure's order.", "The formation energy is relative to ferromagnetic fcc Ni, diamond Si and α-rhombohedral B.", "Our list of phases has no other structure of this formula, so none was compared."], "structure": {"cell": {"a": 6.241, "b": 9.211, "c": 3.868, "beta": 105.75}, "sites": [["Ni", "4g", 0, 0.2453, 0], ["Ni", "4i", 0.3862, 0, 0.1944], ["Ni", "8j", 0.1998, 0.1292, 0.5867], ["Si", "2a", 0, 0, 0], ["B", "4h", 0, 0.3164, 0.5]], "relaxed_in": "r²SCAN", "before_relaxation": {"source": "a calculated one from the Alexandria database", "space_group": "C2/m", "cell": {"a": 6.297, "b": 9.306, "c": 3.912, "beta": 105.68}, "sites": [["Ni", "4g", 0, 0.245, 0], ["Ni", "4i", 0.3862, 0, 0.1947], ["Ni", "8j", 0.2002, 0.1294, 0.5875], ["Si", "2a", 0, 0, 0], ["B", "4h", 0, 0.316, 0.5]]}}, "values": {"formation_energy_eV_per_atom": -0.269, "energy_above_hull_meV_per_atom": 57, "cohesive_energy_eV_per_atom": 5.2, "band_gap_eV": 0.0, "states_at_fermi_level_per_eV_per_atom": 0.56, "unenhanced_sommerfeld_coefficient_mJ_per_K2_per_mol_of_atoms": 1.32, "density_g_per_cm3": 8.06, "volume_Å3_per_atom": 9.73, "magnetic_order": "none", "dimensions_of_bonding": 3, "is_polar": false, "nearest_neighbours_Å": {"Ni–B": 2.04, "Ni–Si": 2.26}, "neighbours": {"Ni1": "2 B at 2.04 Å (143° apart), 1 Si at 2.26 Å and 8 Ni at 2.40 to 2.62 Å", "Ni2": "2 B at 2.08 Å (109° apart), 1 Si at 2.32 Å and 10 Ni at 2.33 to 2.76 Å", "Ni3": "2 B at 2.05 and 2.10 Å (108° apart), 9 Ni at 2.38 to 2.76 Å and 2 Si at 2.57 Å", "Si": "12 Ni (2 at 2.26, 2 at 2.32 and 8 at 2.57 Å) [cuboctahedron]", "B": "8 Ni at 2.04 to 2.10 Å [BNi₈ square antiprism]"}, "shortest_distances_of_other_pairs_Å": {"Si–Si": 3.87}, "lowest_mixture_of_other_formulas": [{"formula": "Ni3B", "space_group": "Pnma", "share_of_atoms": 0.606, "formation_energy_eV_per_atom": -0.241, "structure_is_from": "the Materials Project"}, {"formula": "Ni6Si2B", "space_group": "P-62m", "share_of_atoms": 0.273, "formation_energy_eV_per_atom": -0.465, "structure_is_from": "the Materials Project"}, {"formula": "Ni3Si", "space_group": "Pm-3m", "share_of_atoms": 0.121, "formation_energy_eV_per_atom": -0.437, "structure_is_from": "the Materials Project"}], "energy_above_that_mixture_meV_per_atom": 57}, "notes_on_the_results": {"notes": ["The relaxed crystal is itself among the listed phases, one from Alexandria.", "No lower state came from starting with parallel spins."]}, "run_times": {"relaxation_and_ground_state": ["The learned potential PET-OMat, first guess at the structure, which DFT may not use (11 atoms): 9 s on 4 vCPUs (AMD EPYC).", "r²SCAN single point, 2 runs (11 atoms): 13 s (324 k-points, light settings) and 16 s (96 k-points, spin-polarised) on 4 vCPUs (AMD EPYC).", "r²SCAN single point, 3 runs (11 atoms): from 7 s (324 k-points, spin-polarised, light settings) to 11 s (896 k-points) on 16 vCPUs (AMD EPYC), summing to 28 s.", "r²SCAN relaxation (11 atoms, 360 k-points, 8 steps): 17 s on 16 vCPUs (AMD EPYC).", "r²SCAN single point with band energies (11 atoms, 441 k-points, bands at 610 k-points): 17 s on 16 vCPUs (AMD EPYC).", "Together these used 19 vCPU-minutes."]}}